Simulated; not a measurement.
{"material": "amorphous SiO₂/largely crystalline HfO₂ with an oxide layer of 75% Ta and 25% In", "family": "dipole layers between amorphous silica and largely crystalline hafnia", "design": {"dopant": "In", "codopant": "Ta", "share": 75}, "added_cations_1e14_per_cm2": {"In": 1.81, "Ta": 5.44}, "method": "Learned potentials made this structure. NEP89 quenched the two films, and PET-MAD relaxed them, and then, with every mass set to 25 u, melted the middle of the stack at 5000 K, held it at 3200 K for 4.5 ps, cooled it to 1400 K in 9 ps and then to 100 K, and relaxed it. r²SCAN at 500 eV (PAW, Γ point, dipole correction) then relaxed it for up to 12 steps, towards 0.12 eV/Å. Atoms tagged 0 stayed where the potentials put them, and those tagged 2 moved as one body. The undoped stacks' and crystalline oxides' values were calculated beforehand in the DFT code, with the same PAW files. A threshold shift is the vacuum step of a blank, which is the same stack with a layer of HfO₂, less this stack's.", "check_against_measurements": "This method missed its check: for six elements, differences between mean shifts were 0.32 V off, where 0.25 was allowed and predicting no change gives 0.44. That supports a large change's direction, and not its size. The other quantities are unchecked. No measured shift was compared for In.", "limits": "There is no silicon channel, gate metal or fixed charge, and the layer was put at the interface by hand. The potentials have no explicit long-range electrostatics. PET-MAD's energies favour large dipoles more than r²SCAN's do, so it probably exaggerates differences between layers. The slab's free faces can set its gap. The melt's height is fixed by an assumed volume for each oxide, which the added thickness mostly repeats.", "note": "This is one small glass. Its step scatters from glass to glass by 0.6 to 1.2 V, depending on the layer, so only the mean of many is a prediction. A state's shares are as the DFT code divides it among the atoms, and another division would give other shares.", "zero_of_the_shifts": "The blank only adds HfO₂ to HfO₂, which should shift nothing, yet its vacuum step lies 0.26 ± 0.05 V from that of the stack with no layer, for an unknown cause. So the zero of these shifts is unsure by about that much, and those from the blank were mostly more negative than the measured ones. This layer's mean shift is negative from the blank and positive from the stack with no layer, so the calculation doesn't show which way it moves a threshold.", "threshold_shift_of_all_cells_V": {"mean": -0.148, "standard_error": 0.063, "cells": 125, "mean_from_the_stack_with_no_layer": 0.108}, "r2SCAN": {"vacuum_step_hafnia_less_silica_eV": -1.32, "slab_gap_eV": 3.687, "highest_filled_state_shares": {"O": 0.95, "Si": 0.0, "Hf": 0.05, "Ta": 0.0, "In": 0.0}, "lowest_empty_state_shares": {"O": 0.52, "Si": 0.06, "Hf": 0.0, "Ta": 0.09, "In": 0.34}, "threshold_shift_V": -0.471, "largest_force_left_eV_per_angstrom": 0.114, "dopants": {"In": {"effective_coordination_number": 4.28, "oxygen_bond_angstrom": 2.078, "share_of_its_oxygens_on_Si": 0.62, "share_of_its_oxygens_on_Hf": 0.12}, "Ta": {"effective_coordination_number": 4.96, "oxygen_bond_angstrom": 1.933, "share_of_its_oxygens_on_Si": 0.26, "share_of_its_oxygens_on_Hf": 0.56}}, "Si_O_Si_bridges": 42, "oxygens_on_one_Si": 12, "O_O_bonds": 0}, "structure_from_the_learned_potentials": {"cell_angstrom": [10.5, 10.5, 29.0], "elements": "O O Si O Si O Si O O O O Si O Si O O Si O O O O O O Si O O O O Si O O O Si Si Si O O Si O O Si O Si O O Si Si O O Si O Si Si O Si Si O O O O O O O O O O O Si O O Si Si Hf O O Hf O Hf Hf O O O O O O Hf O Hf O O O O O Hf Hf O Hf Hf O O Hf Hf O O Hf Hf Hf O O Hf O Hf O O O O O O Hf Hf O O O Hf O Hf O O O O O O O O O O O O Hf O O O Hf Hf Ta O O O O In In O O O Ta O O O O Ta O O O O O Ta O Ta Ta O", "tags": "11100011000100101010111111001111011110100100110001010000101110011011010122222211221222221121222212211121121121211122221212121121112111112112112111111111111111111111111111", "positions_angstrom": [[7.881, 1.592, 12.369], [4.056, 5.924, 12.858], [0.465, 6.322, 10.694], [10.055, 2.446, 8.892], [4.059, 4.326, 5.942], [10.076, 6.903, 7.733], [2.499, 6.493, 12.979], [0.363, 8.076, 15.415], [9.13, 8.247, 5.855], [6.52, 6.773, 7.696], [8.006, 0.011, 5.787], [4.566, 9.24, 10.161], [5.602, 4.932, 5.876], [1.937, 6.441, 5.634], [1.144, 7.395, 9.684], [5.473, 0.71, 6.524], [0.655, 6.485, 15.328], [7.048, 4.171, 7.928], [4.749, 8.703, 11.711], [9.766, 10.467, 7.64], [9.057, 0.506, 10.166], [5.293, 7.973, 9.474], [3.067, 9.583, 9.615], [3.548, 0.663, 9.29], [4.779, 3.526, 9.386], [9.789, 7.13, 11.461], [3.003, 5.303, 5.096], [2.064, 6.485, 7.259], [8.943, 0.508, 11.778], [6.515, 4.104, 12.641], [1.977, 3.516, 9.292], [6.19, 3.327, 17.845], [3.913, 1.186, 6.368], [8.426, 7.973, 11.514], [6.365, 4.011, 9.416], [8.537, 9.475, 12.089], [1.556, 5.928, 11.818], [9.46, 9.825, 6.15], [7.071, 2.898, 10.356], [7.665, 1.368, 7.981], [1.809, 9.397, 5.891], [7.815, 7.973, 9.999], [6.841, 5.403, 6.873], [6.835, 9.361, 7.9], [6.52, 5.466, 10.111], [0.462, 3.424, 9.892], [6.793, 7.977, 8.755], [0.389, 10.054, 5.366], [3.007, 0.001, 5.658], [3.878, 9.082, 13.097], [3.948, 2.685, 5.649], [3.373, 4.322, 9.006], [1.074, 7.456, 8.094], [0.328, 6.162, 5.329], [9.141, 1.09, 8.656], [9.542, 6.713, 6.207], [3.505, 0.13, 12.881], [3.537, 4.511, 7.422], [5.135, 0.196, 9.652], [4.681, 8.64, 14.436], [10.428, 4.981, 9.952], [3.166, 1.264, 7.814], [1.465, 8.93, 7.454], [10.048, 2.786, 14.438], [3.378, 5.695, 9.818], [2.218, 7.992, 5.129], [7.597, 7.319, 12.779], [6.693, 2.668, 11.939], [8.254, 5.712, 6.093], [3.09, 1.488, 10.586], [6.946, 0.243, 7.03], [3.692, 1.583, 12.114], [9.549, 8.689, 23.467], [2.546, 2.192, 21.898], [7.794, 4.596, 23.894], [7.798, 0.782, 22.379], [9.544, 2.194, 21.895], [4.296, 0.782, 22.382], [4.359, 4.913, 17.949], [7.783, 0.927, 20.348], [2.546, 7.44, 21.882], [0.797, 9.834, 23.899], [1.844, 1.574, 14.841], [7.8, 9.838, 23.9], [9.548, 4.913, 22.079], [6.048, 8.691, 23.471], [6.046, 10.167, 22.09], [0.799, 6.028, 22.362], [4.575, 3.668, 19.701], [6.122, 5.959, 18.282], [4.294, 9.838, 23.904], [1.551, 8.736, 18.856], [9.552, 7.44, 21.879], [2.548, 3.445, 23.48], [6.047, 3.449, 23.475], [7.795, 2.152, 23.851], [2.646, 3.207, 20.071], [9.546, 3.446, 23.477], [9.549, 10.167, 22.083], [2.65, 8.488, 16.298], [2.602, 0.009, 19.411], [7.702, 4.777, 18.655], [4.299, 2.15, 23.855], [4.35, 6.29, 20.311], [5.624, 7.707, 19.4], [0.798, 0.781, 22.377], [9.444, 2.019, 19.74], [0.898, 2.864, 16.936], [0.797, 7.392, 23.838], [9.363, 7.41, 19.649], [0.798, 4.59, 23.895], [0.454, 4.548, 18.058], [3.584, 3.549, 16.644], [3.953, 8.864, 19.784], [6.047, 4.914, 22.074], [7.8, 7.398, 23.833], [6.043, 2.193, 21.895], [2.549, 4.91, 22.081], [2.578, 7.165, 19.689], [7.798, 6.031, 22.36], [9.368, 5.899, 18.27], [4.299, 4.594, 23.896], [7.78, 3.351, 19.992], [2.547, 8.689, 23.47], [0.886, 0.794, 20.25], [7.827, 9.764, 17.595], [0.793, 2.147, 23.852], [7.536, 8.593, 19.266], [7.972, 8.643, 15.793], [4.405, 1.032, 16.163], [6.049, 7.443, 21.881], [3.817, 6.968, 18.02], [0.684, 6.476, 20.182], [9.7, 8.676, 17.964], [0.54, 3.458, 19.803], [2.703, 2.652, 12.791], [4.301, 7.397, 23.833], [7.867, 6.158, 20.238], [6.065, 2.038, 19.752], [2.547, 10.165, 22.086], [10.421, 0.065, 16.049], [4.283, 0.999, 20.306], [4.298, 6.029, 22.36], [9.64, 1.89, 16.305], [2.66, 1.902, 16.504], [2.086, 0.156, 17.39], [1.075, 5.9, 16.746], [1.848, 6.004, 14.352], [2.45, 4.943, 18.885], [5.445, 4.893, 14.238], [4.924, 6.237, 10.98], [4.475, 5.983, 15.848], [2.77, 1.978, 18.59], [0.4, 2.956, 11.465], [0.8, 2.176, 13.215], [6.336, 0.729, 18.176], [5.706, 8.625, 17.375], [2.574, 8.12, 12.945], [5.265, 1.883, 12.13], [8.174, 7.208, 14.63], [10.384, 0.655, 12.588], [9.682, 6.048, 14.742], [6.946, 6.061, 15.192], [7.697, 1.1, 15.986], [9.124, 3.423, 17.739], [0.824, 9.18, 16.93], [5.964, 3.169, 15.162], [4.367, 7.85, 16.24], [6.046, 1.918, 16.474], [9.183, 0.826, 18.134]]}, "structure_after_r2SCAN": {"cell_angstrom": [10.5, 10.5, 29.0], "elements": "O O Si O Si O Si O O O O Si O Si O O Si O O O O O O Si O O O O Si O O O Si Si Si O O Si O O Si O Si O O Si Si O O Si O Si Si O Si Si O O O O O O O O O O O Si O O Si Si Hf O O Hf O Hf Hf O O O O O O Hf O Hf O O O O O Hf Hf O Hf Hf O O Hf Hf O O Hf Hf Hf O O Hf O Hf O O O O O O Hf Hf O O O Hf O Hf O O O O O O O O O O O O Hf O O O Hf Hf Ta O O O O In In O O O Ta O O O O Ta O O O O O Ta O Ta Ta O", "tags": "11100011000100101010111111001111011110100100110001010000101110011011010122222211221222221121222212211121121121211122221212121121112111112112112111111111111111111111111111", "positions_angstrom": [[7.7, 1.475, 12.308], [3.898, 5.866, 12.788], [0.356, 6.292, 10.639], [10.055, 2.446, 8.892], [4.059, 4.326, 5.942], [10.076, 6.903, 7.733], [2.328, 6.39, 12.853], [-0.386, 7.623, 15.285], [9.13, 8.247, 5.855], [6.52, 6.773, 7.696], [8.006, 0.011, 5.787], [4.502, 9.206, 10.14], [5.602, 4.932, 5.876], [1.937, 6.441, 5.634], [1.084, 7.387, 9.686], [5.473, 0.71, 6.524], [0.275, 6.104, 15.089], [7.048, 4.171, 7.928], [4.595, 8.616, 11.683], [9.766, 10.467, 7.64], [8.962, 0.444, 10.121], [5.302, 7.982, 9.473], [3.012, 9.551, 9.57], [3.482, 0.64, 9.29], [4.732, 3.556, 9.402], [9.744, 7.105, 11.491], [3.003, 5.303, 5.096], [2.064, 6.485, 7.259], [8.776, 0.414, 11.716], [6.406, 4.02, 12.577], [1.932, 3.604, 9.304], [5.674, 3.053, 17.576], [3.913, 1.186, 6.368], [8.343, 7.885, 11.518], [6.331, 4.008, 9.407], [8.355, 9.396, 12.062], [1.448, 5.748, 11.688], [9.46, 9.825, 6.15], [6.987, 2.841, 10.312], [7.665, 1.368, 7.981], [1.809, 9.397, 5.891], [7.822, 7.902, 9.975], [6.841, 5.403, 6.873], [6.835, 9.361, 7.9], [6.499, 5.451, 10.121], [0.405, 3.466, 9.864], [6.793, 7.977, 8.755], [0.389, 10.054, 5.366], [3.007, 0.001, 5.658], [3.613, 8.985, 12.996], [3.948, 2.685, 5.649], [3.344, 4.371, 9.006], [1.074, 7.456, 8.094], [0.328, 6.162, 5.329], [9.141, 1.09, 8.656], [9.542, 6.713, 6.207], [3.317, 0.048, 12.787], [3.537, 4.511, 7.422], [5.063, 0.186, 9.688], [4.288, 8.493, 14.383], [10.286, 4.991, 9.857], [3.166, 1.264, 7.814], [1.465, 8.93, 7.454], [9.744, 2.609, 14.292], [3.384, 5.776, 9.759], [2.218, 7.992, 5.129], [7.475, 7.186, 12.733], [6.546, 2.581, 11.872], [8.254, 5.712, 6.093], [2.942, 1.469, 10.546], [6.946, 0.243, 7.03], [3.519, 1.536, 12.089], [9.015, 8.28, 23.209], [2.011, 1.783, 21.64], [7.26, 4.187, 23.635], [7.264, 0.373, 22.12], [9.009, 1.785, 21.637], [3.762, 0.373, 22.123], [3.866, 4.586, 17.793], [7.264, 0.536, 20.081], [2.012, 7.031, 21.623], [0.263, 9.425, 23.641], [1.475, 1.281, 14.687], [7.266, 9.429, 23.641], [9.013, 4.503, 21.821], [5.514, 8.282, 23.213], [5.512, 9.758, 21.831], [0.265, 5.618, 22.103], [4.05, 3.284, 19.481], [5.612, 5.644, 18.101], [3.76, 9.428, 23.646], [1.048, 8.37, 18.636], [9.018, 7.031, 21.621], [2.014, 3.036, 23.221], [5.512, 3.039, 23.216], [7.261, 1.743, 23.592], [2.086, 2.894, 19.865], [9.011, 3.037, 23.219], [9.014, 9.757, 21.825], [2.027, 8.096, 16.006], [2.093, -0.372, 19.227], [7.194, 4.431, 18.384], [3.764, 1.741, 23.597], [3.816, 5.878, 20.044], [5.115, 7.348, 19.245], [0.263, 0.372, 22.119], [8.925, 1.646, 19.491], [0.426, 2.493, 16.784], [0.263, 6.982, 23.579], [8.84, 7.041, 19.412], [0.263, 4.181, 23.637], [-0.068, 4.218, 17.834], [3.087, 3.243, 16.499], [3.423, 8.462, 19.603], [5.513, 4.504, 21.815], [7.266, 6.989, 23.574], [5.508, 1.784, 21.636], [2.015, 4.501, 21.823], [2.041, 6.783, 19.443], [7.264, 5.622, 22.101], [8.844, 5.588, 17.981], [3.764, 4.185, 23.637], [7.263, 2.976, 19.706], [2.013, 8.28, 23.211], [0.329, 0.393, 20.006], [7.322, 9.428, 17.452], [0.259, 1.738, 23.594], [7.028, 8.215, 19.088], [7.528, 8.414, 15.688], [3.94, 0.711, 15.988], [5.515, 7.034, 21.622], [3.24, 6.615, 17.77], [0.144, 6.07, 19.915], [9.21, 8.386, 17.814], [0.002, 3.098, 19.574], [2.53, 2.569, 12.814], [3.767, 6.988, 23.574], [7.369, 5.759, 19.994], [5.539, 1.682, 19.499], [2.013, 9.756, 21.827], [9.987, -0.261, 15.797], [3.82, 0.563, 20.053], [3.764, 5.62, 22.102], [9.178, 1.58, 16.038], [2.213, 1.577, 16.381], [1.629, -0.22, 17.207], [0.655, 5.504, 16.514], [1.616, 5.933, 14.211], [1.923, 4.592, 18.688], [5.256, 4.744, 14.128], [4.902, 6.231, 10.989], [4.173, 5.759, 15.654], [2.258, 1.607, 18.446], [0.273, 2.971, 11.411], [0.577, 2.09, 13.117], [5.872, 0.457, 17.891], [5.147, 8.308, 17.256], [2.328, 8.02, 12.744], [5.095, 1.836, 12.06], [8.047, 6.97, 14.571], [10.24, 0.558, 12.45], [9.415, 5.555, 14.389], [6.811, 5.796, 15.112], [7.24, 0.923, 15.672], [8.627, 3.11, 17.455], [0.322, 8.858, 16.73], [5.364, 2.873, 14.876], [3.847, 7.569, 16.08], [5.57, 1.649, 16.196], [8.691, 0.505, 17.862]]}, "run_times": ["melt and quench of 2 cells with the learned potential PET-MAD, 64 runs (170 atoms): 2,376 to 5,275 s each on 4 vCPUs (AMD EPYC, Intel Xeon).", "r²SCAN relaxation, 128 runs (170 atoms): 103 to 959 s each on 16 vCPUs (AMD EPYC, Intel Xeon).", "HSE06 single point, 4 runs (170 atoms): 453 to 756 s each on 16 vCPUs (AMD EPYC, Intel Xeon)."]}